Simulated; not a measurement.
{"formula": "AgBiOF2", "space_group": "Cmcm", "property": "band gap under pressure", "method": {"name": "r²SCAN, from cells of slightly less and more volume with the shape and atoms relaxed, at 0 K", "program": "dft", "known_error": "In our tests of r²SCAN on nine mostly stiff crystals without moments, the gap's dE/d ln V was on average 1.0 eV from the measured one and its dE/dP 7 meV per GPa, though a soft crystal's error per GPa can be many times that."}, "notes": ["The slopes leave out spin–orbit coupling, which can change them.", "The remaining notes are on the crystal's structure and ground state.", "r²SCAN puts Cu's and Ag's filled d levels too high, so such a compound's gap is typically 1 to 2 eV too narrow, and can close.", "With spin–orbit coupling a gap in r²SCAN is usually too narrow, so it needn't be nearer the real one than the gap without."], "values": {"gap_slope_with_pressure_meV_per_GPa": -15.5, "gap_slope_with_log_volume_eV": 1.12, "least_direct_gap_slope_with_log_volume_eV": 1.14, "hydrostatic_bulk_modulus_GPa": 72.4}, "structure": {"cell": {"a": 3.524, "b": 12.057, "c": 7.267}, "sites": [["Ag", "4a", 0, 0, 0], ["Bi", "4c", 0, 0.2792, 0.25], ["O", "4c", 0, 0.8924, 0.25], ["F", "8f", 0, 0.3336, 0.5532]], "relaxed_in": "r²SCAN", "starting_structure": "a calculated one from the Open Quantum Materials Database"}, "ground_state": {"method": "r²SCAN", "program": "dft", "energy_above_hull_meV_per_atom": 28, "band_gap_eV": 1.5, "band_gap_with_spin_orbit_eV": 1.28, "magnetic_order": "none"}, "notes_on_the_results": {"notes": ["With 2% less and more volume (steps of 0.02 in ln V), and the shape and atoms relaxed, the pressure changes by +1.52 and −1.37 GPa, which is a bulk modulus of 72.4 GPa. Each 1% of volume changes a by 0.18%, b by 0.66% and c by 0.17%.", "The r²SCAN gap changes by −21 meV when squeezed and by +24 meV when stretched, so dE/d ln V is 1.12 eV and dE/dP is −15.5 meV per GPa.", "The least direct gap changes by −22 meV when squeezed and by +24 meV when stretched, so its dE/d ln V is 1.14 eV and its dE/dP is −15.8 meV per GPa."]}, "run_times": {"this_property": ["r²SCAN relaxation in a fixed cell, 6 runs (10 atoms, 270 k-points): from 8 s (1 step) to 14 s (6 steps) on 16 vCPUs (AMD EPYC), summing to 64 s.", "r²SCAN single point with band energies, 3 runs (10 atoms, 80 k-points, bands at 51 k-points): 12 s each on 4 vCPUs (AMD EPYC), summing to 36 s.", "Together these used 19 vCPU-minutes."]}}